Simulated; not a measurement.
{"formula": "RbGdMnSe3", "space_group": "Cmcm", "property": "Mössbauer parameters", "of": {"nucleus": "155Gd"}, "method": {"name": "r²SCAN+rVV10", "program": "dft", "known_error": "In our tests its isomer shifts missed 17 measured ones by 0.02 mm/s on average, of a range of 0.7."}, "notes": ["The parameters are for atoms at rest. Velocities are for the γ ray of 86.5 keV. The coupling is eQVzz, for the ground level's tabulated quadrupole moment Q of +1270 mb (Stone, IAEA, INDC(NDS)-0833, 2021).", "The isomer shift is against a source in SmPd₃, from the density at the nucleus by a straight line that is fitted to the measured shifts of 17 sites. Thirteen of those sites are in closely related silicides, and none is in an oxide. In our tests on three metals, Vzz was 0.4 to 1.6 times the measured one.", "Spin–orbit coupling is left out, which can move the gradients at and beside Gd. In our tests it moved some heavy elements' by next to nothing, and Bi's in Bi₂Se₃ by over half.", "The gradients are those of the magnetic state, whose order, uneven filling of the orbitals or slight distortion can give a site a gradient or an asymmetry that the structure's symmetry forbids.", "The remaining notes are on the crystal's structure and ground state.", "Without a U, the gap in r²SCAN+rVV10 of a compound with moments on an open d shell can be several times too narrow.", "r²SCAN+rVV10 can choose the wrong magnetic order, or give one to a crystal that really has none."], "caution": "The crystal's structure or ground state is in some doubt; see the notes after the results.", "values": {"sites": {"Gd": {"isomer_shift_mm_per_s": 0.52, "quadrupole_coupling_mm_per_s": 3.12, "Vzz_1e21_V_per_m2": 7.08, "asymmetry": 0.42, "Vzz_axis": "at 81° to its shortest bond (to Se)"}}}, "structure": {"cell": {"a": 4.195, "b": 14.967, "c": 11.08}, "sites": [["Rb", "4c", 0, 0.2581, 0.25], ["Gd", "4a", 0, 0, 0], ["Mn", "4c", 0, 0.539, 0.25], ["Se", "4c", 0, 0.9409, 0.25], ["Se", "8f", 0, 0.374, 0.5597]], "relaxed_in": "r²SCAN+rVV10", "starting_structure": "a calculated one from the Open Quantum Materials Database"}, "ground_state": {"method": "r²SCAN+rVV10", "program": "dft", "energy_above_hull_meV_per_atom": 0, "magnetic_order": "antiferromagnetic"}, "notes_on_the_results": {"notes": ["No hyperfine field is given, since in our tests at Eu and Gd its contact part was 3 to 8 times the whole measured field.", "The remaining notes are on the crystal's structure and ground state.", "In its magnetic order, a distortion shifts atoms by up to 0.01 Å, which is averaged out in the structure that is given."]}, "run_times": {"this_property": ["r²SCAN+rVV10 single point with electric field gradients (24 atoms, 60 k-points, spin-polarised): 3.2 min on 16 vCPUs (Intel Xeon)."]}}